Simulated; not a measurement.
{"formula": "ZnS", "space_group": "P3m1", "property": "refractive index and optical absorption", "method": {"name": "r²SCAN by independent particles, moved to HSE06's gap, without excitons, local fields, phonons or spin–orbit coupling", "program": "dft", "known_error": "In our tests on 54 crystals with direct gaps over 1.2 eV, it missed the refractive index measured below the gap by 3% on average, while Abbe numbers were about a quarter too high, and absorption near the edge was often only half the measured."}, "notes": ["The onsets share the error of HSE06's gap. In our tests on 150 semiconductors to which it gave 1 to 4 eV, HSE06 missed the measured gap by 0.3 eV on average, and was up to about 1 eV too narrow in ionic ones.", "The remaining notes are on the crystal's structure and ground state.", "The gap in r²SCAN is typically 20 to 30% too narrow, by our tests."], "structure": {"cell": {"a": 3.81, "c": 74.755}, "sites": [["Zn", "1a", 0, 0, 0], ["Zn", "1a", 0, 0, 0.0834], ["Zn", "1a", 0, 0, 0.1668], ["Zn", "1a", 0, 0, 0.2501], ["Zn", "1a", 0, 0, 0.3335], ["Zn", "1a", 0, 0, 0.4169], ["Zn", "1a", 0, 0, 0.5417], ["Zn", "1a", 0, 0, 0.7084], ["Zn", "1a", 0, 0, 0.8751], ["Zn", "1b", "1/3", "2/3", 0.1251], ["Zn", "1b", "1/3", "2/3", 0.2918], ["Zn", "1b", "1/3", "2/3", 0.4585], ["Zn", "1b", "1/3", "2/3", 0.5834], ["Zn", "1b", "1/3", "2/3", 0.6667], ["Zn", "1b", "1/3", "2/3", 0.7501], ["Zn", "1b", "1/3", "2/3", 0.8335], ["Zn", "1b", "1/3", "2/3", 0.9584], ["Zn", "1c", "2/3", "1/3", 0.0417], ["Zn", "1c", "2/3", "1/3", 0.2084], ["Zn", "1c", "2/3", "1/3", 0.3752], ["Zn", "1c", "2/3", "1/3", 0.5001], ["Zn", "1c", "2/3", "1/3", 0.625], ["Zn", "1c", "2/3", "1/3", 0.7918], ["Zn", "1c", "2/3", "1/3", 0.9167], ["S", "1a", 0, 0, 0.0312], ["S", "1a", 0, 0, 0.1146], ["S", "1a", 0, 0, 0.198], ["S", "1a", 0, 0, 0.2813], ["S", "1a", 0, 0, 0.3647], ["S", "1a", 0, 0, 0.4481], ["S", "1a", 0, 0, 0.573], ["S", "1a", 0, 0, 0.7397], ["S", "1a", 0, 0, 0.9063], ["S", "1b", "1/3", "2/3", 0.1563], ["S", "1b", "1/3", "2/3", 0.3231], ["S", "1b", "1/3", "2/3", 0.4897], ["S", "1b", "1/3", "2/3", 0.6146], ["S", "1b", "1/3", "2/3", 0.6979], ["S", "1b", "1/3", "2/3", 0.7813], ["S", "1b", "1/3", "2/3", 0.8647], ["S", "1b", "1/3", "2/3", 0.9896], ["S", "1c", "2/3", "1/3", 0.073], ["S", "1c", "2/3", "1/3", 0.2397], ["S", "1c", "2/3", "1/3", 0.4064], ["S", "1c", "2/3", "1/3", 0.5313], ["S", "1c", "2/3", "1/3", 0.6563], ["S", "1c", "2/3", "1/3", 0.8231], ["S", "1c", "2/3", "1/3", 0.948]], "relaxed_in": "r²SCAN", "starting_structure": "a calculated one from the Materials Project"}, "values": {"refractive_index_at_long_wavelengths": 2.28, "electronic_permittivity": 5.2, "refractive_index_at_589_nm": 2.37, "birefringence_at_long_wavelengths": 0.006, "birefringence_at_589_nm": 0.007, "abbe_number": 20, "onset_of_direct_absorption_at_1_per_μm_eV": 3.43, "onset_above_band_gap_eV": 0.03, "onset_of_direct_absorption_at_10_per_μm_eV": 4.63, "direct_absorption_at_589_nm_per_μm": 0, "efficiency_of_an_ideal_solar_cell_0.5_μm_thick_by_direct_absorption_percent": 1.5}, "measured": ["Measured on ZnS (zinc blende, F-43m): electronic permittivity 5.1.", "Measured on ZnS (ZnS type): electronic permittivity 5.07.", "Measured on ZnS (phase not stated): electronic permittivity 5.13 (single crystal, square of refractive index extrapolated to long wavelength, prism refraction).", "Measured on ZnS (β, F-43m): refractive index 2.3 (300 K).", "Measured on ZnS (cubic, F-43m): refractive index 2.35 (at 633 nm, bulk).", "Measured on ZnS (phase not stated): refractive index 2.356 (Ag-activated).", "Measured on ZnS (wurtzite, P63mc): size of the birefringence 0.004 (single crystal, at 1400 nm).", "Measured on ZnS (wurtzite, P63mc): size of the birefringence 0.02."], "ground_state": {"method": "r²SCAN", "program": "dft", "energy_above_hull_meV_per_atom": 0, "magnetic_order": "none"}, "notes_on_the_results": {"notes": ["Every transition is moved up by 0.67 eV, which makes the least direct gap 3.40 eV, as in HSE06. That is also its band gap.", "The transition across r²SCAN's least direct gap, at Γ, is allowed: its Kane energy 2|p|²/m is 11.03 eV, as a mean over polarisations (11 across c and 12 along c). That is summed over the 7 transitions within about 0.03 eV of the lowest.", "The polarisations' onsets lie close together: their spread, from where one reaches 1 per μm to where all do, is 0.03 eV.", "Up to 10 eV, the mean ε₂, smoothed by 0.1 eV, has peaks of 13 at 7.1 eV and 8.9 at 8.7 eV."]}, "run_times": {"this_property": ["HSE06 single point (48 atoms, 25 k-points): 54 s on 32 vCPUs (AMD EPYC).", "r²SCAN single point with independent-particle optics (48 atoms, 64 k-points, 397 bands, k·p interpolation between the k-points): 57 s on 16 vCPUs (AMD EPYC).", "r²SCAN single point with independent-particle optics (48 atoms, 64 k-points, 1 k-point for the optics, 85 empty bands): 37 s on 16 vCPUs (AMD EPYC).", "Together these used 54 vCPU-minutes."]}}